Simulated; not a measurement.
{"formula": "Li2Hg8In3", "space_group": "Cmmm", "property": "relaxed structure and formation energy", "method": {"name": "r²SCAN", "program": "our DFT code", "known_error": "On alloys and other crystals with few anions or none in our tests, it missed measured formation enthalpies by 0.05 eV per atom and volumes by 1.5% on average. Its competing phases and elements may have used any of our builds. Put on one zero, their energies agreed within 0.13 meV per atom in nine of ten, but about one magnetic run in fifty ended in another state."}, "notes": ["A learned potential took the relaxation's first steps, and DFT finished it. No distortion of lower symmetry was looked for, except any that an order of spins or orbitals brings, so the crystal may be unstable against one.", "The values with spin–orbit coupling rest on a further run, with no atom moved. All the others leave it out. In our tests on six compounds, our DFT code and VASP differed by 0.01 eV per atom on average in the coupling's effect on the formation energy.", "The hull is built from a list of measured and predicted phases of these elements, in the same method. Most of those were relaxed by a learned potential and then loosely by DFT, which in a few left the potential's cell as it was.", "The states at the Fermi level are averaged over about 0.1 eV.", "A label such as Hg1 counts that element's sites, in the structure's order.", "Our list of phases has no other structure of this formula, so none was compared."], "values": {"formation_energy_eV_per_atom": -0.097, "energy_above_hull_meV_per_atom": 43, "cohesive_energy_eV_per_atom": 1.18, "band_gap_eV": 0.0, "states_at_fermi_level_per_eV_per_atom": 0.35, "unenhanced_sommerfeld_coefficient_mJ_per_K2_per_mol_of_atoms": 0.82, "density_g_per_cm3": 10.25, "volume_Å3_per_atom": 24.47, "magnetic_order": "none", "formation_energy_with_spin_orbit_eV_per_atom": -0.114, "band_gap_with_spin_orbit_eV": 0.0, "states_at_fermi_level_with_spin_orbit_per_eV_per_atom": 0.35, "dimensions_of_bonding": 3, "is_polar": false, "nearest_neighbours_Å": {"Li–Hg": 2.76, "Hg–In": 3.01}, "neighbours": {"Li": "8 Hg at 2.76 to 2.89 Å and 1 In at 3.21 Å", "Hg1": "2 Li at 2.76 Å, 1 Hg at 2.94 Å and 4 In (2 at 3.03 and 2 at 3.27 Å)", "Hg2": "2 Li at 2.88 Å, 5 Hg (1 at 2.94 and 4 at 3.20 Å) and 2 In at 3.01 Å", "Hg3": "2 Li at 2.80 and 2.89 Å, 3 In (2 at 3.11 and 1 at 3.28 Å) and 3 Hg (1 at 3.12 and 2 at 3.20 Å)", "In1": "8 Hg (4 at 3.03 and 4 at 3.28 Å), 2 Li at 3.21 Å and 4 In at 3.61 Å", "In2": "8 Hg (2 at 3.01, 4 at 3.11 and 2 at 3.27 Å) and 2 In at 3.61 Å"}, "lowest_mixture_of_other_formulas": [{"formula": "LiHg2", "space_group": "I4/mmm", "share_of_atoms": 0.462, "formation_energy_eV_per_atom": -0.28, "structure_is_from": "OQMD"}, {"formula": "HgIn", "space_group": "R-3m", "share_of_atoms": 0.451, "formation_energy_eV_per_atom": -0.021, "structure_is_from": "the Materials Project"}, {"formula": "Hg15In", "space_group": "P-6m2", "share_of_atoms": 0.088, "formation_energy_eV_per_atom": -0.007, "structure_is_from": "Alexandria"}], "energy_above_that_mixture_meV_per_atom": 43}, "structure": {"cell": {"a": 9.43, "b": 14.063, "c": 4.797}, "sites": [["Li", "4i", 0, 0.228, 0], ["Hg", "4j", 0, 0.1315, 0.5], ["Hg", "4j", 0, 0.3407, 0.5], ["Hg", "8p", 0.2227, 0.3592, 0], ["In", "2a", 0, 0, 0], ["In", "4h", 0.2863, 0, 0.5]], "relaxed_in": "r²SCAN", "before_relaxation": {"source": "a calculated one from the Alexandria database", "space_group": "Cmmm", "cell": {"a": 9.337, "b": 14.619, "c": 4.846}, "sites": [["Li", "4i", 0, 0.2291, 0], ["Hg", "4j", 0, 0.1312, 0.5], ["Hg", "4j", 0, 0.3377, 0.5], ["Hg", "8p", 0.2255, 0.3587, 0], ["In", "2a", 0, 0, 0], ["In", "4h", 0.2897, 0, 0.5]]}}, "notes_on_the_results": {"notes": ["The formation energy is relative to bcc Li, solid Hg and tetragonal In.", "No lower state came from starting with parallel spins."]}, "run_times": {"relaxation_and_ground_state": ["The learned potential PET-MAD, first guess at the structure, which DFT may not use (13 atoms): 13 s on 4 vCPUs (AMD EPYC).", "Our DFT code, r²SCAN single point, 4 runs (13 atoms): from 23 s (96 k-points, light settings) to 40 s (96 k-points, spin-polarised, light settings) on 4 vCPUs (Intel Xeon), summing to 2.2 min.", "Our DFT code, r²SCAN single point (13 atoms, 300 k-points): 13 s on 16 vCPUs (Intel Xeon).", "Our DFT code, r²SCAN relaxation, 2 runs (13 atoms): 23 s (120 k-points, 5 steps) and 46 s (300 k-points, 7 steps) on 16 vCPUs (Intel Xeon).", "Our DFT code, r²SCAN single point with band energies (13 atoms, 144 k-points, bands at 137 k-points): 22 s on 16 vCPUs (Intel Xeon).", "Our DFT code, r²SCAN single point with density of states (13 atoms, 54 k-points, 432-point k-mesh for the density of states): 24 s on 16 vCPUs (Intel Xeon).", "Our DFT code, r²SCAN+SOC single point with density of states (13 atoms, 54 k-points, 432-point k-mesh for the density of states): 39 s on 16 vCPUs (Intel Xeon).", "Together these used 54 vCPU-minutes."]}}